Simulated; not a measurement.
{"formula": "BaCaSi", "space_group": "P4/nmm", "property": "infrared spectrum", "method": {"name": "r²SCAN, from the harmonic vibrations at Γ and the Born charges", "program": "dft", "known_error": "In our tests of r²SCAN on 200 measured infrared and Raman lines of 41 crystals, half of the frequencies were within 1.6% and nine in ten within 7%, soft ones worst, but no intensity was compared with a measurement."}, "notes": ["By symmetry, the optical modes are 2A1g + B1g + 3Eg, seen in Raman spectra alone; and 2A2u + 2Eu, seen in infrared spectra alone.", "Only a few kinds of bond are examined in naming a mode's motion, so it may also stretch others.", "The lines are at their harmonic, transverse frequencies. Stability away from Γ wasn't calculated. Intensities are areas, averaged over directions and for a mole of the formula as it's written. A relative one has the largest as 100, and is null where symmetry forbids the line. Brackets give the direction of the field that is absorbed. Only the main shares of the kinetic energy are given."], "caution": "Some of these results are doubtful; see the notes after them.", "structure": {"origin_choice": 2, "cell": {"a": 5.058, "c": 7.921}, "sites": [["Ba", "2c", 0.25, 0.25, 0.3632], ["Ca", "2a", 0.75, 0.25, 0], ["Si", "2c", 0.25, 0.25, 0.7825]], "relaxed_in": "r²SCAN", "starting_structure": "a calculated one from the Alexandria database"}, "values": {"infrared_active_lines": 4, "strongest_line_cm-1": null}, "ground_state": {"method": "r²SCAN", "program": "dft", "energy_above_hull_meV_per_atom": 0, "magnetic_order": "none"}, "notes_on_the_results": {"notes": ["In r²SCAN the least direct gap is only 0.21 eV, under our limit of 0.3 eV, below which the response to a field may not be converged. So the spectrum's numbers are only as calculated, and none but the number of lines counts as a value.", "The Born charges, as means over directions and each element's atoms, are 2.67 for Ba, 1.55 for Ca and −4.22 for Si.", "The highest longitudinal wave lies at 265 cm⁻¹.", "The remaining notes are on the crystal's structure and ground state.", "In r²SCAN, a gap as narrow as this crystal's is often half the real one, or less."]}, "run_times": {"this_property": ["r²SCAN DFPT Γ-point phonons, permittivity and Born charges with their ground state (6 atoms, 192 k-points, 1,280-point k-mesh for the density and further k-points of its own for the field's response): 38 s on 16 vCPUs (AMD EPYC).", "r²SCAN DFPT Γ-point phonons with their ground state (6 atoms, 720 k-points): 64 s on 16 vCPUs (Intel Xeon).", "Together these used 27 vCPU-minutes."]}}